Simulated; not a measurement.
{"formula": "Ti3Bi2", "space_group": "R-3m", "property": "surface energy and work function", "of": {"face": "(1 0 -1 1)", "termination": "Bi, with Ti at 0.08 Å beneath it as cut"}, "method": {"name": "r²SCAN on a slab", "program": "dft", "known_error": "In our r²SCAN tests on four faces of Fe and Ni, work functions were 0.25 to 1.0 eV too low, and Fe's mean surface energy matched measurement; other magnets' are untested."}, "notes": ["The slab was started in the crystal's magnetic order, and no other was tried at the face.", "The surface stress is rough: in our test on one face of a metal, it went from 0.8 to 1.9 N/m with the mesh and the thickness.", "The moments are sizes, for each element's outermost atoms, however deep those lie. Each is within a sphere whose radius is about 0.4 of its atom's shortest bond, so a change in that bond at the face changes the value by that alone.", "The cut breaks 18.6 Ti–Bi (2.94 to 3.05 Å) and 9.3 Ti–Ti (2.93 to 2.99 Å) bonds per nm², for the two new faces together.", "The slab is bare and stoichiometric. A learned potential (PET-OMat) chose its cut and starting positions, from which r²SCAN relaxed it. A reconstruction may have been missed, and no other thickness was tried.", "The values leave out spin–orbit coupling."], "caution": "The crystal's structure or ground state is in some doubt; see the notes after the results.", "values": {"surface_energy_J_per_m2": 0.91, "work_function_eV": 4.13, "tensile_surface_stress_averaged_over_directions_N_per_m": 0.0, "outer_atoms_move_out_from_slab_middle_A": {"Bi": 0.02}, "moment_within_spheres_of_topmost_atoms_μB": {"Ti": 0.22}, "their_moment_within_spheres_in_the_crystal_μB": {"Ti": 0.69}}, "structure": {"cell": {"a": 5.98, "c": 20.895}, "sites": [["Ti", "18h", 0.1644, 0.8356, 0.2196], ["Bi", "6c", 0, 0, 0.0991], ["Bi", "6c", 0, 0, 0.3332]], "relaxed_in": "r²SCAN", "starting_structure": "a calculated one, made by putting other elements into a structure from the Materials Project or the Crystallography Open Database and relaxing it with the learned potential PET-OMat", "slab": {"atoms": 30, "thickness_A": 15.0, "surface_cell": {"a": 6.0, "b": 7.75, "gamma": 68.0}}}, "ground_state": {"method": "r²SCAN", "program": "dft", "energy_above_hull_meV_per_atom": 20, "magnetic_order": "antiferromagnetic"}, "notes_on_the_results": {"notes": ["The remaining notes are on the crystal's structure and ground state.", "Only some starts reach its moments, and DFT often gives such a metal moments that the real one lacks, so this one's may not be real.", "In its magnetic order, a distortion strains the crystal by up to 1.0% and shifts atoms by up to 0.08 Å, which is averaged out in the structure that is given."]}, "run_times": {"this_property": ["The learned potential PET-OMat, first guess at the structure, which DFT may not use (10 atoms): 8 s on 4 vCPUs (Intel Xeon).", "The learned potential PET-OMat, screening and relaxations of candidate slabs, 3 runs (at most 96 atoms): from 30 s (1 face) to 2.3 min (12 faces) on 16 vCPUs (Intel Xeon), summing to 3.4 min.", "r²SCAN relaxation in a fixed cell, 4 runs (spin-polarised, cell with vacuum): from 4.3 min (20 atoms, 49 k-points, 5 steps) to 14 min (30 atoms, 35 k-points, 9 steps) on 16 vCPUs, summing to 30 min.", "r²SCAN single point, 3 runs (spin-polarised, cell with vacuum): from 11 s (40 atoms, 60 k-points) to 16 s (30 atoms, 70 k-points) on one H100 GPU, summing to 38 s.", "r²SCAN single point, 2 runs (10 atoms, spin-polarised): 3.7 min (10×10×10 k-mesh) and 9.7 min (910 k-points) on 4 vCPUs (Intel Xeon 6975P-C).", "r²SCAN single point, 3 runs (spin-polarised): from 2.1 min (20 atoms, 600 k-points) to 3.1 min (10 atoms, 980 k-points) on 16 vCPUs, summing to 8.1 min.", "Together these used 12 vCPU-hours and 38 s of an H100.", "These runs were for 4 cuts of its faces together."]}}